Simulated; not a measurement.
{"formula": "Ba3Pd", "space_group": "Cmcm", "property": "orbital make-up of the electronic states", "method": {"name": "r²SCAN+rVV10, with Löwdin's projections of the states", "program": "our DFT code", "known_error": "In our tests on 61 crystals, our DFT code and VASP agreed within 0.05 eV on a centre and 1 point on a share nine times in ten, but another choice of orbitals often changes a share by 10 to 60% of itself, and typically moves a centre by 0.1 eV, or by 0.3 for an early metal's d and 0.7 for a metal's p."}, "notes": ["Our DFT code projects the states on free atoms' orbitals, made orthogonal by Löwdin's method, and our own script averages over energy, so counts and shares are approximate.", "A shell's centre is the mean energy of the middle 80% of its filled states, over all its element's atoms, and its marks are the means around their 10% and 90% points. Its count includes its share of the bonds, so a formally empty shell has one too.", "Energies are from the Fermi level, and states are counted down to −12 eV, or −17 for Ba 5p. A shell may have gaps between its marks, so its centre is a mean and needn't be a level. Weight in a distant band can pull a mark far out, and the centre too.", "Densities of states are of both spins, and are converged to about 5%, except beside narrow peaks and in dips. Those at the Fermi level are averaged over about 0.1 eV, so beside a steep edge they take in its tail.", "The rest of the states lies in shells that aren't named, such as most elements' outer s, or in no orbital, as between the atoms. Most metals' empty p shells aren't projected on, so their neighbours' counts and shares take in part of that weight.", "The empty d shell of Ba is projected on for the shares, and not for the counts.", "The d shell of Ba is wide enough to take in part of the neighbours' states, so its weight at the Fermi level can be too high.", "These states are calculated without spin–orbit coupling, which would split Ba 5p."], "structure": {"cell": {"a": 4.391, "b": 14.734, "c": 11.084}, "sites": [["Ba", "4c", 0, 0.0943, 0.25], ["Ba", "8f", 0, 0.3535, 0.0753], ["Pd", "4c", 0, 0.7443, 0.25]], "relaxed_in": "r²SCAN+rVV10", "starting_structure": "a calculated one from the Alexandria database"}, "values": {"filled_shells": {"Ba 5p": {"electrons_per_atom": 6.0, "centre_eV": -14.4, "lower_mark_eV": -14.7, "upper_mark_eV": -14.2}, "Pd 4d": {"electrons_per_atom": 9.7, "centre_eV": -2.79, "lower_mark_eV": -3.0, "upper_mark_eV": -2.7}}, "states_at_the_fermi_level_per_eV_per_atom": 0.62, "mean_states_per_eV_per_atom_in_ranges_from_the_fermi_level": {"−1.5 to 0 eV": 0.65, "−0.3 to 0 eV": 0.81, "0 to 0.3 eV": 0.86, "0 to 1.5 eV": 1.46}, "shares_at_the_fermi_level_percent": {"Ba 5d": 81, "Pd 4d": 3, "the rest": 16}, "states_at_the_fermi_level_per_eV_per_atom_of_its_element": {"Ba 5d": 0.68, "Pd 4d": 0.071}}, "ground_state": {"method": "r²SCAN+rVV10", "program": "our DFT code", "energy_above_hull_meV_per_atom": 29, "magnetic_order": "none"}, "notes_on_the_results": {"notes": ["Within 1.5 eV of the Fermi level the density of states, per eV and atom and averaged over about 0.1 eV, is highest (1.85) at +0.50 eV. Within 1.5 eV of the Fermi level it is lowest (0.087) at the lower end of that range."]}, "run_times": {"this_property": ["Our DFT code, r²SCAN+rVV10 single point with density of states, 2 runs (8 atoms, 324 k-points, 1,536-point k-mesh for the density of states): 59 to 69 s each on 16 vCPUs (AMD EPYC).", "Of these, the runs added for the analysis of the shells (methods run: r²SCAN+rVV10) used 16 vCPU-minutes.", "Of these, the runs added for the analysis of the Fermi level (methods run: r²SCAN+rVV10) used 18 vCPU-minutes.", "A calculation may also rest on runs that weren't added for it."]}}